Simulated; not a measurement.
{"formula": "Ag3CuIn4Te8", "space_group": "P-4", "property": "phonon spectrum", "method": {"name": "harmonic phonons by finite displacements in r²SCAN+rVV10", "program": "The DFT code for the forces and phonopy 4.13 for the interpolation, with our own scripts for the force constants and sums", "known_error": "In our tests of r²SCAN on insulators without moments, the highest optical frequency at Γ, without any longitudinal shift, was typically 1.3% from the measured one (91 crystals) and the entropy at 298 K 1.2% (62), with nine in ten within about 6 and 4%, but one soft polar mode was 30% too low."}, "notes": ["The force constants are from frozen waves at 6 distinct wavevectors, on a superlattice that is at least 12 Å across.", "The LO–TO splitting is from Born charges and ε∞ found by perturbation theory with r²SCAN.", "The optical frequencies at Γ are without the shift of the longitudinal modes.", "The sums over the modes are given whether or not the crystal survives to each temperature, and leave out anharmonicity and thermal expansion.", "An instability between the calculated wavevectors could be missed, as could a weak one to a uniform strain.", "The Debye temperature is that of a Debye spectrum with the same mean frequency, and can lie far from the usual one, which rests on the sound waves.", "The dispersion's lines are in the reciprocal axes of the conventional cell, and run from Γ up to the wave that doubles the primitive cell. A point with * is interpolated, which is least sure for the lowest branches, and can make a real mode imaginary. At ζ = 0 the longitudinal modes have their shift for that direction.", "The values leave out spin–orbit coupling.", "The remaining notes are on the crystal's structure and ground state.", "The ground state's two gaps alone don't show whether spin–orbit coupling has inverted the bands.", "r²SCAN+rVV10 puts Cu's and Ag's filled d levels too high, so such a compound's gap is typically 0.6 to 1.1 eV too narrow, and can close.", "With spin–orbit coupling a gap in r²SCAN+rVV10 is usually too narrow, unless the bands are inverted, so it needn't be nearer the real one than the gap without."], "values": {"has_imaginary_modes": false, "highest_frequency_cm-1": 180, "optical_frequencies_at_gamma_cm-1": [25, 25, 32, 32, 36, 36, 38, 38, 40, 40, 48, 54, 54, 58, 78, 78, 107, 107, 120, 120, 123, 123, 125, 134, 134, 136, 137, 137, 138, 138, 150, 150, 153, 163, 163, 163, 164, 164, 168, 168, 171, 172, 172, 173, 176], "highest_longitudinal_frequency_at_gamma_cm-1": 180, "frequencies_at_zone_boundary_cm-1": {"Z": [21, 21, 22, 22, 28, 28, 37, 37, 37, 40, 42, 45, 45, 45, 46, 50, 50, 56, 106, 107, 107, 109, 120, 120, 128, 128, 129, 130, 137, 137, 139, 140, 143, 150, 150, 155, 164, 164, 165, 165, 165, 169, 169, 171, 171, 172, 178, 179], "M": [25, 26, 26, 28, 28, 29, 29, 30, 34, 34, 38, 38, 51, 52, 52, 52, 91, 93, 93, 94, 101, 108, 108, 109, 127, 132, 135, 135, 136, 139, 141, 141, 143, 150, 150, 152, 161, 165, 165, 165, 167, 168, 168, 168, 171, 172, 173, 173], "A": [26, 27, 27, 30, 31, 32, 37, 37, 37, 38, 38, 43, 43, 46, 46, 46, 93, 96, 96, 96, 99, 105, 105, 108, 129, 130, 134, 134, 134, 136, 142, 142, 145, 150, 150, 155, 161, 165, 165, 165, 166, 168, 168, 168, 171, 172, 173, 173], "X": [28, 29, 30, 31, 34, 34, 36, 37, 43, 46, 49, 51, 53, 54, 57, 58, 76, 77, 92, 94, 94, 98, 115, 115, 124, 126, 132, 133, 134, 136, 138, 139, 140, 150, 150, 153, 156, 163, 167, 167, 168, 169, 171, 173, 173, 173, 176, 178], "R": [29, 30, 31, 33, 35, 37, 41, 41, 42, 44, 46, 46, 54, 55, 58, 58, 79, 80, 82, 86, 102, 105, 110, 111, 129, 129, 130, 131, 134, 135, 139, 139, 140, 150, 150, 153, 156, 163, 167, 167, 167, 169, 171, 173, 173, 173, 176, 178]}, "dispersion_cm-1": {"(ζ, 0, 0)": {"ζ = 0": [0, 0, 0, 25, 25, 32, 32, 36, 36, 38, 38, 40, 40, 48, 54, 54, 58, 78, 78, 107, 107, 120, 120, 123, 123, 125, 134, 134, 136, 137, 138, 138, 138, 150, 151, 153, 163, 163, 163, 165, 168, 168, 171, 171, 172, 173, 176, 178], "ζ = 1/4*": [20, 21, 28, 29, 33, 36, 37, 39, 40, 42, 42, 45, 46, 49, 52, 54, 58, 81, 83, 100, 104, 109, 117, 120, 127, 129, 129, 132, 135, 137, 138, 139, 139, 151, 152, 153, 158, 164, 166, 166, 169, 169, 170, 171, 172, 173, 175, 178], "ζ = 1/2": [28, 29, 30, 31, 34, 34, 36, 37, 43, 46, 49, 51, 53, 54, 57, 58, 76, 77, 92, 94, 94, 98, 115, 115, 124, 126, 132, 133, 134, 136, 138, 139, 140, 150, 150, 153, 156, 163, 167, 167, 168, 169, 171, 173, 173, 173, 176, 178]}, "(ζ, ζ, 0)": {"ζ = 0": [0, 0, 0, 25, 25, 32, 32, 36, 36, 38, 38, 40, 40, 48, 54, 54, 58, 78, 78, 107, 107, 120, 120, 123, 123, 125, 134, 134, 136, 137, 138, 138, 138, 150, 151, 153, 163, 163, 163, 165, 168, 168, 171, 171, 172, 173, 176, 178], "ζ = 1/4*": [21, 28, 29, 31, 33, 35, 37, 38, 39, 41, 42, 46, 47, 49, 54, 55, 58, 89, 91, 100, 100, 108, 109, 116, 126, 130, 131, 134, 135, 136, 139, 140, 141, 150, 152, 153, 159, 165, 166, 166, 167, 169, 170, 171, 172, 173, 174, 177], "ζ = 1/2": [25, 26, 26, 28, 28, 29, 29, 30, 34, 34, 38, 38, 51, 52, 52, 52, 91, 93, 93, 94, 101, 108, 108, 109, 127, 132, 135, 135, 136, 139, 141, 141, 143, 150, 150, 152, 161, 165, 165, 165, 167, 168, 168, 168, 171, 172, 173, 173]}, "(0, 0, ζ)": {"ζ = 0": [0, 0, 0, 25, 25, 32, 32, 36, 36, 38, 38, 40, 40, 49, 54, 54, 58, 78, 78, 107, 107, 120, 120, 123, 124, 125, 134, 134, 136, 137, 137, 138, 142, 150, 150, 155, 163, 163, 165, 165, 165, 168, 168, 172, 172, 173, 176, 180], "ζ = 1/4*": [12, 12, 21, 25, 25, 30, 30, 37, 37, 38, 41, 42, 42, 48, 52, 52, 57, 61, 94, 107, 107, 118, 120, 120, 125, 126, 132, 132, 137, 137, 138, 139, 143, 150, 150, 155, 163, 163, 165, 165, 165, 169, 169, 172, 172, 172, 177, 180], "ζ = 1/2": [21, 21, 22, 22, 28, 28, 37, 37, 37, 40, 42, 45, 45, 45, 46, 50, 50, 56, 106, 107, 107, 109, 120, 120, 128, 128, 129, 130, 137, 137, 139, 140, 143, 150, 150, 155, 164, 164, 165, 165, 165, 169, 169, 171, 171, 172, 178, 179]}}, "density_of_states": {"bin_width_cm-1": 10, "percent_of_modes": [0, 1, 6, 11, 9, 7, 1, 1, 2, 4, 5, 3, 4, 12, 3, 7, 12, 11]}, "mean_frequency_cm-1": 106, "mean_frequency_by_element_cm-1": {"Ag": 81, "Cu": 116, "In": 114, "Te": 110}, "debye_temperature_of_the_mean_frequency_K": 203, "widest_gap_cm-1": 0, "zero_point_energy_meV_per_atom": 19.7, "vibrational_free_energy_meV_per_atom": {"50 K": 18, "100 K": 9, "200 K": -22, "298 K": -65, "600 K": -240, "1000 K": -533}, "vibrational_entropy_J_per_K_mol_atoms": {"50 K": 10.1, "100 K": 21.6, "200 K": 36.9, "298 K": 46.5, "600 K": 63.7, "1000 K": 76.4}, "isochoric_heat_capacity_J_per_K_mol_atoms": {"50 K": 12.8, "100 K": 20.0, "200 K": 23.5, "298 K": 24.3, "600 K": 24.8, "1000 K": 24.9}, "isochoric_specific_heat_at_298_K_J_per_g_K": 0.208, "mean_on_site_force_constant_N_per_m": {"Ag": 54, "Cu": 58, "In": 112, "Te": 111}, "rms_displacement_along_one_axis_at_298_K_Å": {"Ag": 0.178, "Cu": 0.151, "In": 0.134, "Te": 0.131}, "rms_displacement_along_one_axis_at_0_K_Å": {"Ag": 0.054, "Cu": 0.055, "In": 0.044, "Te": 0.042}, "rms_displacement_by_axis_at_298_K_Å": {"Ag": {"c": 0.175, "perpendicular to c": 0.18}, "Cu": {"c": 0.151, "perpendicular to c": 0.151}, "In": {"c": 0.131, "perpendicular to c": 0.136}, "Te": {"c": 0.134, "perpendicular to c": 0.13}}}, "structure": {"cell": {"a": 6.39, "c": 12.734}, "sites": [["Ag", "1a", 0, 0, 0], ["Ag", "2g", 0, 0.5, 0.2578], ["Cu", "1d", 0.5, 0.5, 0.5], ["In", "1b", 0, 0, 0.5], ["In", "1c", 0.5, 0.5, 0], ["In", "2g", 0, 0.5, 0.7464], ["Te", "4h", 0.2424, 0.2506, 0.1276], ["Te", "4h", 0.2641, 0.7336, 0.3834]], "relaxed_in": "r²SCAN+rVV10", "starting_structure": "a calculated one from the Materials Project"}, "ground_state": {"method": "r²SCAN+rVV10", "program": "dft", "energy_above_hull_meV_per_atom": 5, "magnetic_order": "none"}, "notes_on_the_results": {"notes": ["The zone's boundary is listed only where a wave doubles the cell. The softest mode there has 50% of its kinetic energy on Te, 26% on Ag and 20% on In, and moves the atoms mostly perpendicular to c. Ag moves furthest.", "The spectrum has no gap wider than 6 cm⁻¹."]}, "run_times": {"this_property": ["r²SCAN+rVV10 single point, 117 runs: from 30 s (16 atoms, 128 k-points) to 2.1 min (32 atoms, 64 k-points) on 16 vCPUs, summing to 2.6 h.", "r²SCAN DFPT permittivity and Born charges with their ground state (16 atoms, 64 k-points, further k-points of its own for the field's response): 5.9 min on 16 vCPUs (AMD EPYC).", "phonopy, phonon spectrum and thermal properties from given force constants (16 atoms): 3 s on 4 vCPUs (AMD EPYC).", "phonopy, phonon density of states from given force constants (16 atoms): 2 s on 4 vCPUs (AMD EPYC).", "phonopy, phonon dispersion from given force constants (16 atoms): 2 s on 4 vCPUs (AMD EPYC).", "Together these used 42 vCPU-hours."]}}